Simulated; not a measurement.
{"formula": "C13H13ClN2O2", "space_group": "P2_1", "property": "refractive index and optical absorption", "method": {"name": "r²SCAN+rVV10 by independent particles, moved to HSE06's gap, without excitons, local fields, phonons or spin–orbit coupling", "program": "dft", "known_error": "In our tests on three crystals of molecules or rare-gas atoms the refractive index was 6 to 9% too high, partly because their relaxed cells are denser than the measured ones."}, "notes": ["Local fields, which are strong in a molecule or a molecular ion, would lower the index most along its bonds, and can halve the birefringence, though they hardly changed a carbonate's.", "The onsets rest on HSE06's gap, which is too narrow in such crystals, and leave out excitons, which lower a real edge and so take back much of that error, or reverse it. In our two tests, that gap lay 0.3 and 0.4 eV above the measured edge of absorption.", "Coordinates of k are in the reciprocal axes of the conventional cell.", "The remaining notes are on the crystal's structure and ground state.", "In a crystal of molecules, the gap in r²SCAN+rVV10 was typically 35 to 45% narrower than by G₀W₀ in our tests."], "structure": {"cell": {"a": 7.743, "b": 6.848, "c": 11.066, "beta": 93.58}, "sites": [["C", "2a", 0.0505, 0, 0.1796], ["C", "2a", 0.0946, 0.8812, 0.0845], ["C", "2a", 0.0944, 0.9401, 0.2975], ["C", "2a", 0.1831, 0.7073, 0.1071], ["C", "2a", 0.1835, 0.7675, 0.3218], ["C", "2a", 0.2161, 0.9728, 0.7479], ["C", "2a", 0.2291, 0.6502, 0.2259], ["C", "2a", 0.2995, 0.1686, 0.7632], ["C", "2a", 0.3254, 0.4615, 0.2513], ["C", "2a", 0.3384, 0.2783, 0.6644], ["C", "2a", 0.3407, 0.2438, 0.8804], ["C", "2a", 0.4223, 0.4603, 0.6795], ["C", "2a", 0.4254, 0.4178, 0.8922], ["H", "2a", 0.0181, 0.6361, 0.8368], ["H", "2a", 0.0577, 0.9255, -0.0077], ["H", "2a", 0.0779, -0.0171, 0.7621], ["H", "2a", 0.2294, 0.9141, 0.6575], ["H", "2a", 0.2171, 0.613, 0.0338], ["H", "2a", 0.2172, 0.7229, 0.4141], ["H", "2a", 0.274, 0.8705, 0.8146], ["H", "2a", 0.3064, 0.2275, 0.5731], ["H", "2a", 0.3062, 0.1672, 0.9609], ["H", "2a", 0.4274, 0.5301, 0.5015], ["H", "2a", 0.4633, 0.4802, 0.9797], ["H", "2a", 0.4649, 0.1546, 0.1931], ["H", "2a", 0.4722, 0.2026, 0.3945], ["O", "2a", 0.3599, 0.3583, 0.1617], ["O", "2a", 0.3647, 0.4192, 0.3603], ["N", "2a", 0.4631, 0.573, 0.588], ["N", "2a", 0.4658, 0.522, 0.7941], ["Cl", "2a", 0.033, 0.0828, 0.4175]], "relaxed_in": "r²SCAN+rVV10", "starting_structure": "a measured one from the Crystallography Open Database"}, "values": {"refractive_index_at_long_wavelengths": 1.78, "electronic_permittivity": 3.17, "refractive_index_at_589_nm": 1.83, "refractive_index_at_589_nm_by_polarisation": {"perpendicular to the bc plane": 1.64, "along b": 1.87, "along c": 1.96}, "birefringence_at_long_wavelengths": 0.289, "birefringence_at_589_nm": 0.327, "abbe_number": 22, "onset_of_direct_absorption_at_1_per_μm_eV": 4.09, "onset_above_band_gap_eV": 0.07, "onset_of_direct_absorption_at_10_per_μm_eV": 4.31, "direct_absorption_at_589_nm_per_μm": 0, "efficiency_of_an_ideal_solar_cell_0.5_μm_thick_by_direct_absorption_percent": 0.0}, "ground_state": {"method": "r²SCAN+rVV10", "program": "dft", "energy_above_hull_meV_per_atom": 191, "magnetic_order": "none"}, "notes_on_the_results": {"notes": ["Every transition is moved up by 0.83 eV, which makes the least direct gap 4.09 eV, as in HSE06. The band gap in HSE06 is 4.03 eV, and without phonons nothing is absorbed between the two.", "The transition across r²SCAN+rVV10's least direct gap, at a point near k = (0.33, 0, −0.33), is weak: its Kane energy 2|p|²/m is 0.05 eV, as a mean over polarisations. The first transition at that point whose mean Kane energy is 1 eV or more lies 1.14 eV higher.", "Some polarisation reaches 1 per μm at 4.09 eV, and at 4.34 eV all of them do, a spread of 0.24 eV. The first polarisation lies perpendicular to the ab plane and the last along b, 90° apart.", "Up to 11 eV, the mean ε₂, smoothed by 0.1 eV, has peaks of 5.7 at 5.5 eV, 1.6 at 7.3 eV and 1.2 at 8.2 eV."]}, "run_times": {"this_property": ["HSE06 single point with band energies (62 atoms, 12 k-points, bands at 7 k-points): 42 s on 16 vCPUs (AMD EPYC).", "r²SCAN+rVV10 single point with independent-particle optics (62 atoms, 36 k-points, 18-point k-mesh for the optics, 239 bands, k·p interpolation between the k-points): 59 s on 16 vCPUs (Intel Xeon).", "r²SCAN+rVV10 single point with independent-particle optics (62 atoms, 36 k-points, 1 k-point for the optics, 86 empty bands): 38 s on 16 vCPUs (AMD EPYC).", "Together these used 37 vCPU-minutes."]}}